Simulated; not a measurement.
{"title": "Si₂H₆(g) + H* → SiH₃* + SiH₄(g), at a surface Si atom on H-covered Si(110)", "sort": "exchange with a surface group", "process": "epitaxy on Si from the vapour, or its doping, pretreatment or contamination", "equation": "Si₂H₆(g) + H* → SiH₃* + SiH₄(g)", "surface": "H-covered Si(110): unreconstructed. Each dangling bond bears H. The site is a surface Si atom. In the equation, * marks a group on the surface.", "molecules": ["disilane"], "series": [{"series": "exchange with a surface group, as the reaction changes (crystal: Si; face: (110); cover of the other sites: H; at a surface Si atom)", "what_changes": "the reaction", "here": "Si₂H₆(g) + H* → SiH₃* + SiH₄(g)"}, {"series": "exchange with a surface group, as the face changes (reaction: Si₂H₆(g) + H* → SiH₃* + SiH₄(g); crystal: Si; cover of the other sites: H)", "what_changes": "the face", "here": "(110), at a surface Si atom"}, {"series": "exchange with a surface group, as the crystal changes (reaction: Si₂H₆(g) + H* → SiH₃* + SiH₄(g); face: (110); cover of the other sites: H)", "what_changes": "the crystal", "here": "Si, at a surface Si atom"}], "method": {"slab": "The slab has 5 atomic layers, and was built at the bulk's r²SCAN+rVV10 lattice constants. Its lowest layer is held, as is the underside's ending of H. The top's reconstruction and cover were chosen, and weren't tested against others. For this record DFT relaxed all but the 24 held atoms of the slab's 84 (Si₆₀H₂₄), in a periodic cell of 11.53 by 10.87 Å at 90° (1.25 nm²) that is 27.5 Å high.", "dft": "Plane-wave PAW DFT in our DFT code, with a cutoff of 510 eV (around which the plane waves fade out), a 2×2 mesh of k-points shifted from Γ by 0.5 and 0.5 of a step, Gaussian smearing of 0.02 eV and a dipole correction. Each gas is one molecule in a box, at the same cutoff. Structures were converged on r²SCAN+rVV10's own forces, to 0.03 eV/Å unless a doubt says otherwise, by our optimiser, in which a learned potential only chooses the next point. Each energy is then a single point with a search for lower electronic states, magnetic ones included. The values in HSE06-D3(BJ), rev-vdW-DF2, RPBE and ωB97M-V are such single points on r²SCAN+rVV10's structures, and not those methods' own minima or saddles. RPBE has no dispersion term, so can put a state that dispersion binds, as it does a large adsorbed molecule, far too high.", "search": "Paths were searched with the potential PET-MAD (PET-MAD-S 1.6, learned from r²SCAN without spin), with D3(BJ) added. From 2 choices of reacting atoms it relaxed 112 poses with the bonds half made, tried to climb from 16 of them to saddles, and drove the bonds from 10 other starts, and found 19 paths, repeats included. The choices were of these sorts: the two bonds swap partners; the molecule's Si atom gives one of its own H atoms to the leaving group, and takes the surface's. 6 of the lowest paths were then tried in DFT. The record gives one that runs downhill from the gas if there is one, and otherwise the lowest, preferring those without side reactions. Each saddle has a negative curvature in DFT, and was followed down on both sides. A lower path, or another reaction altogether, may exist. Any barrier between the gas and the path's start wasn't searched for in DFT.", "clusters": "A value “on a cluster” is the slab's in ωB97M-V, plus the named method's less ωB97M-V's on H16Si6, which is cut from each structure around the reacting atoms, with H on its 7 cut bonds. A gas is its own cluster. Those runs are our DFT code's, all-electron and scalar-relativistic, with the functionals in x2c-TZVPPall with added diffuse functions, and with no counterpoise correction. CCSD(T) is on restricted Hartree–Fock orbitals, with a frozen core and frozen natural orbitals, in x2c-TZVPPall, and MP2 adds the step to x2c-QZVPPall with diffuse functions, without extrapolating. Whatever the cluster leaves out, such as most of a molecule's binding by dispersion, stays the hybrid's. As a test of the cut, the change from r²SCAN+rVV10 to ωB97M-V in the barrier differs by 0.02 eV between cluster and slab, or 1% of that value.", "zero_point_terms": "They are harmonic, from the vibrations of 15 atoms at and around the reacting bonds, with all the others held. Each is for r²SCAN+rVV10's own states, and needn't suit a method whose value is between others.", "warnings": "The optimiser's points go through the program's interface for dynamics, which can warn of a trajectory's energy whenever the search jumps to an unrelated structure. A real change of electronic state at a given structure shows against its single point, and is then listed as a doubt."}, "known_errors": ["This sort of step hasn't been checked against measurements. Where 17 of our saddles' energies from the gas were set against experiments, mostly for small molecules on silicon and metals, r²SCAN+rVV10 was off by 0.38 eV on average (70% of their mean size), and too low in 16. On the same structures the error was 0.30 eV (55%) in rev-vdW-DF2, 0.28 eV (51%) in RPBE.", "In 94 random steps of this kind, a second search with two to four times the tries found a path more than 0.1 eV lower, or one with no barrier, in 6, where barriers averaged 1.0 eV. Six slower ones hadn't ended, and neither search can find a mechanism that wasn't among its routes.", "On our structures, mostly of non-metals, VASP's single points repeated 133 of r²SCAN+rVV10's barriers to 0.008 eV on average (1% of their mean size), and 159 reaction energies to 0.012 eV (1%). A finer k-mesh moved such values by under 0.01 eV on average (under 1%), and by 0.17 eV at most.", "Energies are electronic ones, extrapolated to no smearing, with no zero-point, thermal or entropy terms and no spin–orbit coupling. They hold for this slab and coverage, and the slab's size wasn't varied for this case."], "reacting_bonds": {"site_and_mechanism": "the molecule's Si atom gives one of its own H atoms to the leaving group, and takes the surface's", "bonds_to_form": ["Si85–Si5", "Si85–H83", "H90–Si86"], "bonds_to_break": ["Si85–Si86", "Si85–H90", "Si5–H83"]}, "outcome": "One saddle was found on the path.", "values": [{"quantity": "barrier", "definition": "The energy of the saddle less that of the path's start.", "eV": {"r²SCAN+rVV10": 1.82, "CCSD(T) on a cluster": 1.97, "HSE06-D3(BJ)": 1.8, "rev-vdW-DF2": 1.71, "RPBE": 1.75, "ωB97M-V": 1.84}, "agreement": "The slab's 4 methods with dispersion span 0.13 eV, or 7% of r²SCAN+rVV10's value.", "zero_point_term_to_add_eV": {"r²SCAN+rVV10": -0.04}}, {"quantity": "saddle's energy from the gas", "definition": "The energy of the saddle less that of the reactants apart. It's negative where the saddle lies below the gas's level.", "eV": {"r²SCAN+rVV10": 1.61, "CCSD(T) on a cluster": 1.69, "HSE06-D3(BJ)": 1.46, "rev-vdW-DF2": 1.47, "RPBE": 1.87, "ωB97M-V": 1.56}, "agreement": "The slab's 4 methods with dispersion agree on the sign, and span 0.15 eV, or 9% of r²SCAN+rVV10's value. RPBE, without dispersion, has the same sign as r²SCAN+rVV10.", "zero_point_term_to_add_eV": {"r²SCAN+rVV10": -0.02}}, {"quantity": "reverse barrier", "definition": "The energy of the saddle less that of the path's end.", "eV": {"r²SCAN+rVV10": 1.95, "CCSD(T) on a cluster": 2.14, "HSE06-D3(BJ)": 1.99, "rev-vdW-DF2": 1.85, "RPBE": 1.69, "ωB97M-V": 2.01}, "agreement": "The slab's 4 methods with dispersion span 0.16 eV, or 8% of r²SCAN+rVV10's value.", "zero_point_term_to_add_eV": {"r²SCAN+rVV10": -0.04}}, {"quantity": "largest rise", "definition": "Each method's own largest rise from one state to a later one, between the reactants and the products, among the states that it calculated. In r²SCAN+rVV10 it's from the path's start to the saddle.", "eV": {"r²SCAN+rVV10": 1.82, "CCSD(T) on a cluster": 1.97, "HSE06-D3(BJ)": 1.8, "rev-vdW-DF2": 1.71, "RPBE": 1.87, "ωB97M-V": 1.84}, "agreement": "The slab's 4 methods with dispersion span 0.13 eV, or 7% of r²SCAN+rVV10's value.", "zero_point_term_to_add_eV": {"r²SCAN+rVV10": -0.04}}, {"quantity": "adsorption energy", "definition": "The energy of the path's start less that of the reactants apart. It's negative where the gas binds, before it reacts. Only places near the reacting sites were searched.", "eV": {"r²SCAN+rVV10": -0.21, "CCSD(T) on a cluster": -0.27, "HSE06-D3(BJ)": -0.33, "rev-vdW-DF2": -0.24, "RPBE": 0.13, "ωB97M-V": -0.28}, "agreement": "The slab's 4 methods with dispersion agree on the sign, and span 0.12 eV, or 57% of r²SCAN+rVV10's value. RPBE, without dispersion, has the opposite sign to r²SCAN+rVV10.", "zero_point_term_to_add_eV": {"r²SCAN+rVV10": 0.02}}, {"quantity": "reaction energy", "definition": "The energy of the products apart less that of the reactants apart. It's negative where the step releases energy. The surface after was relaxed from this path's end, and may not be in its lowest form.", "eV": {"r²SCAN+rVV10": -0.2, "CCSD(T) on a cluster": -0.26, "HSE06-D3(BJ)": -0.3, "rev-vdW-DF2": -0.22, "RPBE": 0.09, "ωB97M-V": -0.25}, "agreement": "The slab's 4 methods with dispersion agree on the sign, and span 0.10 eV, or 50% of r²SCAN+rVV10's value. RPBE, without dispersion, has the opposite sign to r²SCAN+rVV10.", "zero_point_term_to_add_eV": {"r²SCAN+rVV10": 0.0}}, {"quantity": "reaction energy before anything leaves", "definition": "The energy of the path's end less that of the reactants apart.", "eV": {"r²SCAN+rVV10": -0.35, "CCSD(T) on a cluster": -0.45, "HSE06-D3(BJ)": -0.53, "rev-vdW-DF2": -0.38, "RPBE": 0.19, "ωB97M-V": -0.45}, "agreement": "The slab's 4 methods with dispersion agree on the sign, and span 0.18 eV, or 51% of r²SCAN+rVV10's value. RPBE, without dispersion, has the opposite sign to r²SCAN+rVV10.", "zero_point_term_to_add_eV": {"r²SCAN+rVV10": 0.02}}, {"quantity": "desorption energy of what leaves", "definition": "The energy of the products apart less that of the path's end. It includes the surface's relaxation afterwards, and no barrier to it was searched for.", "eV": {"r²SCAN+rVV10": 0.15, "CCSD(T) on a cluster": 0.19, "HSE06-D3(BJ)": 0.23, "rev-vdW-DF2": 0.17, "RPBE": -0.09, "ωB97M-V": 0.2}, "agreement": "The slab's 4 methods with dispersion agree on the sign, and span 0.08 eV, or 53% of r²SCAN+rVV10's value. RPBE, without dispersion, has the opposite sign to r²SCAN+rVV10.", "zero_point_term_to_add_eV": {"r²SCAN+rVV10": -0.03}}], "rate_constants": {"about": "log₁₀ of rates in s⁻¹ over one saddle at one site, by harmonic transition-state theory. Each takes its method's energies, and r²SCAN+rVV10's quantum vibrations of the atoms that the zero-point terms cover, with those under 50 cm⁻¹ raised to that. The spread is that of the methods with dispersion. It isn't the whole error, since tunnelling, other paths, anharmonic motion and the other atoms' entropy are left out. None is given where a barrier is too low for the theory, or from a molecule that the method binds by under 3kT. They haven't been checked against measurements, and aren't rates of growth or etching.", "tables": [{"of": "From the gas over the saddle. It's for a free site and an ideal gas at 1 Torr, and holds while adsorbed molecules mostly desorb again. None is given where they would mostly fill the site.", "rates": [{"celsius": 400, "log10_per_second": {"r²SCAN+rVV10": -9.4, "CCSD(T) on a cluster": -10.0, "HSE06-D3(BJ)": -8.3, "rev-vdW-DF2": -8.4, "RPBE": -11.4, "ωB97M-V": -9.0}, "spread_in_decades": 1.7}, {"celsius": 600, "log10_per_second": {"r²SCAN+rVV10": -6.5, "CCSD(T) on a cluster": -7.0, "HSE06-D3(BJ)": -5.6, "rev-vdW-DF2": -5.7, "RPBE": -8.0, "ωB97M-V": -6.2}, "spread_in_decades": 1.4}, {"celsius": 800, "log10_per_second": {"r²SCAN+rVV10": -4.6, "CCSD(T) on a cluster": -5.0, "HSE06-D3(BJ)": -3.9, "rev-vdW-DF2": -3.9, "RPBE": -5.8, "ωB97M-V": -4.4}, "spread_in_decades": 1.1}, {"celsius": 1000, "log10_per_second": {"r²SCAN+rVV10": -3.3, "CCSD(T) on a cluster": -3.6, "HSE06-D3(BJ)": -2.7, "rev-vdW-DF2": -2.7, "RPBE": -4.3, "ωB97M-V": -3.1}, "spread_in_decades": 0.9}]}, {"of": "From the path's start over the saddle. The molecule can desorb instead, so this doesn't rank gases by how readily they react.", "rates": [{"celsius": 400, "log10_per_second": {"r²SCAN+rVV10": -1.1, "CCSD(T) on a cluster": -2.2, "HSE06-D3(BJ)": -0.9, "rev-vdW-DF2": -0.3, "RPBE": null, "ωB97M-V": -1.2}, "spread_in_decades": 1.9}, {"celsius": 600, "log10_per_second": {"r²SCAN+rVV10": null, "CCSD(T) on a cluster": 1.1, "HSE06-D3(BJ)": 2.1, "rev-vdW-DF2": null, "RPBE": null, "ωB97M-V": 1.9}}, {"celsius": 800, "log10_per_second": {"r²SCAN+rVV10": null, "CCSD(T) on a cluster": null, "HSE06-D3(BJ)": 4.0, "rev-vdW-DF2": null, "RPBE": null, "ωB97M-V": null}}]}, {"of": "Backwards from the path's end over the saddle. The molecule can desorb instead, so this doesn't rank gases by how readily they react.", "rates": [{"celsius": 400, "log10_per_second": {"r²SCAN+rVV10": null, "CCSD(T) on a cluster": null, "HSE06-D3(BJ)": -2.8, "rev-vdW-DF2": null, "RPBE": null, "ωB97M-V": null}}]}]}, "states": {"about": "All of these are r²SCAN+rVV10's, unless a key names another method. An atom's number is its place in the cell, and a bonded neighbour is any atom within about 1.3 times the sum of the covalent radii, which at a saddle can be a mere contact. Energies count from the surface before the step, with any arriving gas far away. An imaginary wavenumber is from DFT's curvature along a direction that the optimiser's model gave, so its size is a lower limit. Stiff vibrations are the harmonic ones above 1300 cm⁻¹, of the atoms around the reacting bonds alone. Bader's charges are left out where their basins were doubtful, and on a slab with covalent bonds between like atoms, where their signs can mislead. Löwdin's are on another scale, and are too positive by the electrons that their orbitals miss, as their mean shows. A slab's gap and edges are those of the whole thin slab at its k-points, surface states and underside included, so they aren't the material's own. Those points omit Γ, so they can overstate even the slab's gap, and serve only to compare states. Where a molecule has no bound empty level, its LUMO is a state of its box. The dipole is the whole cell's, and is positive where its positive end is on top.", "in_order": [{"state": "the surface before the step", "is": "a minimum", "lengths_Å": {"Si5–H83": 1.5}, "stiff_vibrations_per_cm": [2146, 2147, 2152], "bonded_neighbours_Å": {"Si5": "H83 1.50, Si2 2.34, Si3 2.34, Si17 2.35", "H83": "Si5 1.50"}, "loewdin_charges_e": {"Si5": 0.14, "H83": -0.05, "mean of all atoms": 0.04}, "gap_eV": {"r²SCAN+rVV10": 2.07, "HSE06-D3(BJ)": 2.5}, "band_edges_from_the_vacuum_eV": {"r²SCAN+rVV10": {"highest_filled": -5.29, "lowest_empty": -3.23}, "HSE06-D3(BJ)": {"highest_filled": -5.52, "lowest_empty": -3.02}}, "dipole_e_Å": 0.0}, {"state": "the arriving gas", "is": "a molecule of Si₂H₆", "lengths_Å": {"H90–Si86": 3.17, "Si85–Si86": 2.34, "Si85–H90": 1.48}, "stiff_vibrations_per_cm": [2209, 2214, 2215, 2216, 2224, 2225], "bonded_neighbours_Å": {"Si85": "H90 1.48, H91 1.48, H92 1.48, Si86 2.34", "Si86": "H89 1.48, H88 1.48, H87 1.48, Si85 2.34", "H90": "Si85 1.48"}, "loewdin_charges_e": {"Si85": 0.4, "Si86": 0.4, "H90": -0.07, "mean of all atoms": 0.05}, "homo_lumo_gap_eV": {"r²SCAN+rVV10": 7.19, "HSE06-D3(BJ)": 7.45}}, {"state": "the path's start", "is": "a minimum", "energy_eV": -0.21, "lengths_Å": {"Si85–Si5": 4.36, "Si85–H83": 3.41, "H90–Si86": 3.18, "Si85–Si86": 2.34, "Si85–H90": 1.49, "Si5–H83": 1.5}, "bonded_neighbours_Å": {"Si5": "H83 1.50, Si2 2.34, Si3 2.35, Si17 2.35", "H83": "Si5 1.50", "Si85": "H92 1.48, H91 1.49, H90 1.49, Si86 2.34", "Si86": "H89 1.48, H87 1.49, H88 1.49, Si85 2.34", "H90": "Si85 1.49"}, "loewdin_charges_e": {"Si5": 0.13, "H83": -0.05, "Si85": 0.39, "Si86": 0.38, "H90": -0.06, "mean of all atoms": 0.04}, "gap_eV": {"r²SCAN+rVV10": 2.06, "HSE06-D3(BJ)": 2.5}, "dipole_e_Å": 0.0}, {"state": "the saddle", "is": "a saddle", "energy_eV": 1.61, "lengths_Å": {"Si85–Si5": 2.97, "Si85–H83": 2.21, "H90–Si86": 1.56, "Si85–Si86": 2.6, "Si85–H90": 1.84, "Si5–H83": 1.52}, "angles_deg": {"Si86–Si85–Si5": 145, "H90–Si85–Si5": 178, "H83–Si5–Si85": 46, "Si86–Si85–H83": 175, "H90–Si85–H83": 149, "Si5–H83–Si85": 104, "Si85–Si86–H90": 44, "Si85–H90–Si86": 100}, "imaginary_wavenumber_per_cm": 77, "bonded_neighbours_Å": {"Si5": "H83 1.52, Si2 2.34, Si3 2.34, Si17 2.37", "H83": "Si5 1.52", "Si85": "H91 1.51, H92 1.51, H90 1.84, Si86 2.60", "Si86": "H87 1.48, H89 1.48, H88 1.49, H90 1.56, Si85 2.60", "H90": "Si86 1.56, Si85 1.84"}, "loewdin_charges_e": {"Si5": 0.15, "H83": -0.04, "Si85": 0.1, "Si86": 0.6, "H90": -0.01, "mean of all atoms": 0.04}, "gap_eV": {"r²SCAN+rVV10": 2.05, "HSE06-D3(BJ)": 2.49}, "dipole_e_Å": 0.06}, {"state": "the path's end", "is": "a minimum", "energy_eV": -0.35, "lengths_Å": {"Si85–Si5": 2.36, "Si85–H83": 1.48, "H90–Si86": 1.48, "Si85–Si86": 4.67, "Si85–H90": 3.3, "Si5–H83": 3.28}, "bonded_neighbours_Å": {"Si5": "Si3 2.35, Si2 2.35, Si85 2.36, Si17 2.36", "H83": "Si85 1.48", "Si85": "H83 1.48, H91 1.49, H92 1.49, Si5 2.36", "Si86": "H90 1.48, H89 1.48, H88 1.48, H87 1.48", "H90": "Si86 1.48"}, "loewdin_charges_e": {"Si5": -0.01, "H83": -0.07, "Si85": 0.4, "Si86": 0.54, "H90": -0.1, "mean of all atoms": 0.04}, "gap_eV": {"r²SCAN+rVV10": 2.05, "HSE06-D3(BJ)": 2.49}, "dipole_e_Å": -0.01}, {"state": "the surface after the step", "is": "a minimum", "lengths_Å": {"Si85–Si5": 2.36, "Si85–H83": 1.48, "Si5–H83": 3.28}, "stiff_vibrations_per_cm": [2144, 2146, 2194, 2202, 2239], "bonded_neighbours_Å": {"Si5": "Si3 2.35, Si2 2.35, Si17 2.36, Si85 2.36", "H83": "Si85 1.48", "Si85": "H83 1.48, H92 1.49, H91 1.49, Si5 2.36"}, "loewdin_charges_e": {"Si5": -0.01, "H83": -0.07, "Si85": 0.41, "mean of all atoms": 0.04}, "gap_eV": {"r²SCAN+rVV10": 2.05, "HSE06-D3(BJ)": 2.49}, "band_edges_from_the_vacuum_eV": {"r²SCAN+rVV10": {"highest_filled": -5.31, "lowest_empty": -3.26}, "HSE06-D3(BJ)": {"highest_filled": -5.54, "lowest_empty": -3.06}}, "dipole_e_Å": -0.01}, {"state": "the leaving gas", "is": "a molecule of SiH₄", "lengths_Å": {"H90–Si86": 1.48}, "stiff_vibrations_per_cm": [2237, 2243, 2243, 2244], "bonded_neighbours_Å": {"Si86": "H89 1.48, H87 1.48, H88 1.48, H90 1.48", "H90": "Si86 1.48"}, "loewdin_charges_e": {"Si86": 0.56, "H90": -0.08, "mean of all atoms": 0.05}, "homo_lumo_gap_eV": {"r²SCAN+rVV10": 8.81, "HSE06-D3(BJ)": 9.02}}]}, "structures": {"about": "Positions in Å of the reacting groups and the atoms that hold them, with the vacuum along +z. The slab is periodic in its plane, so two bonded atoms may be printed a cell apart. The minima and saddles are r²SCAN+rVV10's.", "the path's start": "Si2 3.84 1.36 14.87; Si3 7.69 1.37 14.88; Si5 5.76 2.70 14.89; Si17 5.77 4.07 12.97; H83 5.75 3.58 16.09; Si85 7.15 2.52 19.02; Si86 6.45 0.29 18.97; H87 7.60 -0.63 18.73; H88 5.83 -0.06 20.27; H89 5.45 0.09 17.90; H90 8.03 2.77 20.19; H91 5.96 3.41 19.13; H92 7.89 2.89 17.78", "the saddle": "Si2 3.83 1.35 14.89; Si3 7.70 1.35 14.89; Si5 5.77 2.67 14.89; Si17 5.76 4.06 12.97; H83 5.77 3.70 16.01; Si85 5.80 2.49 17.86; Si86 5.81 0.87 19.90; H87 7.00 0.13 19.42; H88 5.88 0.94 21.39; H89 4.51 0.26 19.53; H90 5.88 2.42 19.69; H91 4.70 3.46 18.19; H92 7.01 3.36 18.10", "the path's end": "Si2 3.84 1.35 14.86; Si3 7.69 1.35 14.86; Si5 5.77 2.69 14.93; Si17 5.77 4.08 13.01; H83 5.74 5.15 17.09; Si85 5.78 3.67 17.07; Si86 5.92 -0.66 18.81; H87 7.16 -1.41 18.52; H88 5.99 -0.11 20.19; H89 4.75 -1.56 18.70; H90 5.78 0.46 17.85; H91 4.60 3.16 17.82; H92 7.01 3.23 17.78"}, "run_times": ["relaxations with the learned potential PET-MAD and D3(BJ) (84 atoms): 15 s on 8 vCPUs (Intel Xeon).", "search for the step's paths with the learned potential PET-MAD and D3(BJ) (92 atoms): 2,043 s on 16 vCPUs (AMD EPYC).", "r²SCAN+rVV10 relaxation in our DFT code, with the learned potential PET-MAD choosing the steps, 5 runs (84 to 92 atoms): 27 to 78 s each on 16 vCPUs (AMD EPYC).", "r²SCAN+rVV10 single point in our DFT code, with a search for lower electronic states, 8 runs (84 to 92 atoms): 48 to 80 s each on 16 vCPUs (AMD EPYC).", "r²SCAN+rVV10 relaxation of a molecule in our DFT code, with the learned potential PET-MAD choosing the steps, 2 runs (5 to 8 atoms): 16 to 24 s each on 8 vCPUs (AMD EPYC).", "r²SCAN+rVV10 single point of a molecule in our DFT code, with a search for lower electronic states, 2 runs (5 to 8 atoms): 25 to 30 s each on 8 vCPUs (AMD EPYC).", "r²SCAN+rVV10 search for saddles and their ends in our DFT code, with the learned potential PET-MAD choosing the steps (92 atoms): 1,108 s on 16 vCPUs (AMD EPYC).", "rev-vdW-DF2 single point of a molecule in our DFT code, with a search for lower electronic states, 2 runs (5 to 8 atoms): 11 to 16 s each on 8 vCPUs (AMD EPYC).", "RPBE single point of a molecule in our DFT code, with a search for lower electronic states, 2 runs (5 to 8 atoms): 6 to 11 s each on 8 vCPUs (AMD EPYC).", "HSE06-D3(BJ) single point of a molecule in our DFT code, with a search for lower electronic states, 2 runs (5 to 8 atoms): 13 to 17 s each on 8 vCPUs (AMD EPYC).", "ωB97M-V single point of a molecule in our DFT code, with a search for lower electronic states, 2 runs (5 to 8 atoms): 52 to 54 s each on 8 vCPUs (AMD EPYC).", "rev-vdW-DF2 single point in our DFT code, with a search for lower electronic states (84 atoms): 33 s on 16 vCPUs (AMD EPYC).", "RPBE single point in our DFT code, with a search for lower electronic states (84 atoms): 25 s on 16 vCPUs (AMD EPYC).", "HSE06-D3(BJ) single point in our DFT code, with a search for lower electronic states (84 atoms): 15 s on one H200.", "ωB97M-V single point in our DFT code, with a search for lower electronic states (84 atoms): 38 s on one H200.", "rev-vdW-DF2 single points on 4 structures in our DFT code, with a search for lower electronic states (92 atoms): 204 s on 16 vCPUs (AMD EPYC).", "RPBE single points on 4 structures in our DFT code, with a search for lower electronic states (92 atoms): 181 s on 16 vCPUs (Intel Xeon).", "HSE06-D3(BJ) single points on 4 structures in our DFT code, with a search for lower electronic states (92 atoms): 54 s on one H200.", "ωB97M-V single points on 4 structures in our DFT code, with a search for lower electronic states (92 atoms): 142 s on one H200.", "r²SCAN+rVV10 force constants by finite differences in our DFT code, 5 runs (84 to 92 atoms): 230 to 699 s each on 16 vCPUs (AMD EPYC).", "r²SCAN+rVV10 force constants by finite differences in our DFT code, 2 runs (5 to 8 atoms): 80 s each on 8 vCPUs (AMD EPYC).", "single points of a molecule or a capped cluster in HSE06-D3(BJ), ωB97M-V, r²SCAN+rVV10, in a triple-zeta basis, in our DFT code, 7 runs (5 to 22 atoms): 5 to 18 s each on 8 vCPUs (AMD EPYC).", "CCSD(T) of a molecule or a capped cluster in a triple-zeta basis, with MP2 in a quadruple-zeta one, in our DFT code, 4 runs (5 to 17 atoms): 6 to 94 s each on 8 vCPUs (AMD EPYC).", "CCSD(T) of a molecule or a capped cluster in a triple-zeta basis, with MP2 in a quadruple-zeta one, in our DFT code, 3 runs (22 atoms): 97 to 121 s each on 16 vCPUs (AMD EPYC, Intel Xeon)."]}